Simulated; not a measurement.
{"formula": "Ba2SrZn2", "space_group": "Cmmm", "property": "plasma frequency and Fermi velocity", "method": {"name": "r²SCAN", "program": "The DFT code and BoltzTraP2 26.3.1", "known_error": "In our tests on 28 metals, its plasma frequencies missed the measured ones by 13% in the median and were mostly too high, most of all in the magnets Fe and FeSn, at 1.7 and 2.6 times the measured."}, "notes": ["BoltzTraP2 interpolated the bands from 1592 irreducible k-points. The sums over the Fermi surface are at 300 K, without spin–orbit coupling. The plasma frequency is Drude's, unscreened. All electrons are taken to have one mean free path λ, which isn't calculated. Correlations that make electrons heavier are left out.", "These are the figures of the magnetic order that is given, and can change much with that order."], "caution": "The crystal's structure or ground state is in some doubt; see the notes after the results.", "values": {"plasma_frequency_eV": 2.27, "rms_fermi_velocity_1e5_m_per_s": 3.54, "resistivity_times_mean_free_path_1e-16_ohm_m2": 38.0, "lowest_plasma_frequency_eV": 1.54, "highest_plasma_frequency_eV": 3.18, "resistivity_times_mean_free_path_along_best_axis_1e-16_ohm_m2": 22.0, "resistivity_times_mean_free_path_along_worst_axis_1e-16_ohm_m2": 64.4}, "structure": {"cell": {"a": 4.521, "b": 20.572, "c": 4.481}, "sites": [["Ba", "4i", 0, 0.1494, 0], ["Sr", "2c", 0.5, 0, 0.5], ["Zn", "4j", 0, 0.2803, 0.5]], "relaxed_in": "r²SCAN", "starting_structure": "a calculated one from the Alexandria database"}, "ground_state": {"method": "r²SCAN", "program": "dft", "energy_above_hull_meV_per_atom": null, "magnetic_order": "antiferromagnetic", "kind_of_order_is_decided_in_this_method": false}, "notes_on_the_results": {"notes": ["The plasma frequency is 3.18 eV along a, 1.70 along c and 1.54 along b, with a root mean square of 2.27. On their own k-mesh, these sums have 0.66 states per eV and atom at the Fermi level.", "The resistivity times λ is 22.0 × 10⁻¹⁶ Ω m² along a, 55.8 along c and 64.4 along b, with a harmonic mean of 38.0.", "The remaining notes are on the crystal's structure and ground state.", "The crystal's relaxation moved far from the starting structure.", "The magnetic order is undecided, since the lowest states are too close to rank with confidence. The spin density's absolute value adds up to 0.93 μB per formula unit, and the moments within atomic spheres, without their signs, to 0.03. Before it's relaxed, this state lies 8.8 meV per atom below the one without spin. Another pattern of the spins is too close in energy to rank, so the pattern is in doubt, and with it the bands near the Fermi level. DFT often gives a metal weak moments that the real one lacks, so this one's may not be real.", "The energy above the hull has no value, since the competing phases weren't searched for spins that no one atom holds, which could lower them too. The crystal's state without spin lies at least 54 meV per atom above the hull, by our list of measured and predicted phases in the same method, and perhaps much more."]}, "run_times": {"this_property": ["r²SCAN single point with band energies, 3 runs (10 atoms, 240 k-points, spin-polarised): from 1.9 min (bands at 42 k-points) to 5.0 min (bands at 120 k-points) on 4 vCPUs (Intel Xeon), summing to 10 min.", "r²SCAN single point with band energies, 7 runs (10 atoms, 240 k-points, spin-polarised): from 49 s (bands at 320 k-points) to 4.2 min (bands at 796 k-points) on 16 vCPUs (Intel Xeon), summing to 14 min.", "BoltzTraP2, band interpolation and Boltzmann transport, 5 runs (10 atoms): from 4 s (18 bands, 42 irreducible k-points) to 36 s (20 bands, 1,592 irreducible k-points) on 4 vCPUs, summing to 57 s.", "Together these used 4.4 vCPU-hours."]}}